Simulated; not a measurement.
{"formula": "Mg3Ga4Al2", "space_group": "C2/m", "property": "plasma frequency and Fermi velocity", "method": {"name": "r²SCAN", "program": "The DFT code and BoltzTraP2 26.3.1", "known_error": "In our tests on 28 metals, its plasma frequencies missed the measured ones by 13% in the median and were mostly too high, most of all in the magnets Fe and FeSn, at 1.7 and 2.6 times the measured."}, "notes": ["BoltzTraP2 interpolated the bands from 897 irreducible k-points. The sums over the Fermi surface are at 300 K, without spin–orbit coupling. The plasma frequency is Drude's, unscreened. All electrons are taken to have one mean free path λ, which isn't calculated. Correlations that make electrons heavier are left out."], "structure": {"cell": {"a": 11.372, "b": 4.126, "c": 7.774, "beta": 107.1}, "sites": [["Mg", "2a", 0, 0, 0], ["Mg", "4i", 0.3981, 0, 0.2939], ["Ga", "4i", 0.0712, 0, 0.402], ["Ga", "4i", 0.2805, 0, 0.9355], ["Al", "4i", 0.303, 0, 0.6264]], "relaxed_in": "r²SCAN", "starting_structure": "a calculated one from the Alexandria database"}, "values": {"plasma_frequency_eV": 4.9, "rms_fermi_velocity_1e5_m_per_s": 8.19, "resistivity_times_mean_free_path_1e-16_ohm_m2": 18.2, "lowest_plasma_frequency_eV": 3.65, "highest_plasma_frequency_eV": 5.59, "resistivity_times_mean_free_path_along_best_axis_1e-16_ohm_m2": 14.3, "resistivity_times_mean_free_path_along_worst_axis_1e-16_ohm_m2": 31.5}, "ground_state": {"method": "r²SCAN", "program": "dft", "energy_above_hull_meV_per_atom": 56, "magnetic_order": "none"}, "notes_on_the_results": {"notes": ["The plasma frequency is 5.59 eV at 7° from a, 5.25 along b and 3.65 at 7° from the normal to the ab plane, with a root mean square of 4.90. On their own k-mesh, these sums have 0.27 states per eV and atom at the Fermi level.", "The resistivity times λ is 14.3 × 10⁻¹⁶ Ω m² at 8° from a, 15.8 along b and 31.5 at 8° from the normal to the ab plane, with a harmonic mean of 18.2."]}, "run_times": {"this_property": ["r²SCAN single point with band energies, 5 runs (9 atoms, 288 k-points): from 10 s (bands at 134 k-points) to 22 s (bands at 897 k-points) on 16 vCPUs (AMD EPYC), summing to 75 s.", "BoltzTraP2, band interpolation and Boltzmann transport, 3 runs (9 atoms, 5 bands): from 8 s (134 irreducible k-points) to 14 s (897 irreducible k-points) on 4 vCPUs (AMD EPYC), summing to 31 s.", "Together these used 22 vCPU-minutes."]}}